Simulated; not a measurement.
{"step": "SiH2N(CH3)2* → N(CH3)2* + SiH2*", "face": "Mo(110)", "about": "Part of a network of reactions for the thermal atomic layer deposition of Mo on itself. The slab was cut from the crystal at rev-vdW-DF2's lattice (a = 3.149 Å), and is 6.7 Å thick, with its lowest 50% of atoms held. In rev-vdW-DF2's tests of this slab with Cl, CO and an adatom, a finer k-mesh than the energies' moved an energy of adsorption by up to 0.03 eV (1.5%), a wider cell (where the site was the same) by 0.02 eV (0.8%), and more held layers by 0.02 eV (0.9%), where the percentages are of those energies' mean size. ", "method": "Plane-wave PAW DFT in our DFT code. rev-vdW-DF2 made the structures and vibrations, from starts that learned potentials proposed, and r²SCAN+rVV10, optB88-vdW and RPBE are single points on those structures. optB88-vdW is close kin to rev-vdW-DF2, so their agreement shows little, and RPBE has no dispersion, so it binds large fragments too weakly. A star marks what is adsorbed. Each fragment is alone in its cell on a clean face, where a film that grows is crowded and rough. Energies are electronic, with no zero-point energy unless they say so. The slab is Mo64, with its lowest 32 atoms held, in a cell of 1.12 nm² by 25 Å, with a dipole correction. Its k-mesh is 2×2 shifted for structures and 3×3 for energies, which are extrapolated from a Gaussian smearing of 0.2 eV. Each energy had a search for lower electronic states. rev-vdW-DF2's also tested for a magnet, and the other methods have spin only where it found one. Wavenumbers are with the slab held still, so by the reduced mass the stretch of a bond to one of its atoms is too low, by up to about half where that atom is much the lighter. Reactants and products are each at their lowest found, and apart, from runs that aren't among those timed here. Atoms count as bonded within 1.22 times the sum of their covalent radii plus 0.1 Å, and hollows of different stacking aren't told apart.", "search": "The learned potential PET-MAD began 18 scans and 40 guesses with the bonds half made, and refined the lowest, which it also tried at 24 other places. Another learned potential climbed from 32 copies of the lowest tops. DFT tried 3 of the lowest paths, and a lower one may exist. Moves between sites and conformers are taken to be faster than the step. One calculator jumped between all these structures, which is the likely cause of any warning on its trajectory's energy.", "known_errors": ["Against 15 barriers of small molecules on Ru, Rh, Ir and NiAl, derived from measurements (three are those of functionals that match molecular beams, one of them RPBE), the mean absolute error was 0.41 eV (46% of the mean size) in rev-vdW-DF2, 0.50 (55%) in r²SCAN+rVV10, 0.35 (39%) in optB88-vdW and 0.16 (18%) in RPBE. On average rev-vdW-DF2 put the 7 from the gas 0.56 eV (77%) too low, the 5 splittings on the surface 0.29 eV (31%) too low and the 3 recombinations 0.28 eV (22%) too high. In rev-vdW-DF2, 29 differences between them of over 0.2 eV (0.87 on average) were 58% off, and 86% had the right sign. So rev-vdW-DF2 missed our pass mark (0.2 eV and 25%, with differences under 50% off and 85% right in sign). RPBE met it. Trends between faces are barely tested. No measured case had a halogen, a precursor or a large ligand, or was on Mo or a silicide.", "A random 162 steps were searched again on PET-MAD alone, about three times as hard and from another seed. In rev-vdW-DF2 its top was over 0.1 eV lower (about 14% of a typical barrier) in 24, and that much higher in 11. Only 10 of the lower ones were converged saddles that lead to the products, and those were at most 0.5 eV lower.", "As a test of the program alone, VASP made r²SCAN+rVV10 single points on the same structures for 1099 steps of smaller fragments without spin. Its barriers differed from our DFT code's by a mean 0.004 eV (0.6% of their mean size), and by at most 0.03."], "outcome": "The top is a saddle that was converged on DFT's forces, with a negative curvature along its mode. DFT relaxations from its two sides gave the structures before and after it. Those could stop at 0.05 eV/Å, so either may be a shelf and no true minimum.", "top_above_the_reactants_eV": {"rev-vdW-DF2": 0.44, "r²SCAN+rVV10": 0.46, "optB88-vdW": 0.46, "RPBE": 0.39, "range": "0.07 eV, 16% of their mean size (0.02 eV without RPBE)"}, "reaction_energy_eV": {"rev-vdW-DF2": -0.29, "r²SCAN+rVV10": -0.35, "optB88-vdW": -0.25, "RPBE": -0.27, "range": "0.10 eV, 34% of their mean size (0.10 eV without RPBE)", "signs": "agree"}, "rates": {"about": "By transition-state theory, at kT/h over the highest in free energy of the top and the two sides, with no tunnelling, diffusion or count of equivalent paths. Where two fragments meet, a constant is per site, and is to be multiplied by both coverages. The adsorbate's atoms vibrate harmonically on a rigid slab, with imaginary modes and those under 50 cm⁻¹ raised to that, which understates the entropy of what is loosely bound.", "°C": [200, 300, 400], "forward": {"rev-vdW-DF2_zero_point_change_to_the_top_eV": -0.07, "rev-vdW-DF2_prefactor_over_the_top_at_300_°C_per_s": "1.7e+13", "log10_rate_constant_per_s": {"rev-vdW-DF2": [9.2, 10.0, 10.5], "r²SCAN+rVV10": [9.0, 9.8, 10.4], "optB88-vdW": [9.0, 9.8, 10.3], "RPBE": [9.7, 10.4, 10.9], "range": [0.7, 0.6, 0.6], "range_without_RPBE": [0.2, 0.2, 0.2]}}, "backward": {"rev-vdW-DF2_zero_point_change_to_the_top_eV": 0.02, "rev-vdW-DF2_prefactor_over_the_top_at_300_°C_per_s": "2.8e+12", "log10_rate_constant_per_s": {"rev-vdW-DF2": [4.5, 5.9, 6.9], "r²SCAN+rVV10": [3.7, 5.2, 6.3], "optB88-vdW": [4.7, 6.0, 7.0], "RPBE": [5.2, 6.5, 7.4], "range": [1.5, 1.3, 1.1], "range_without_RPBE": [1.0, 0.8, 0.7]}}}, "in_rev-vdW-DF2": {"apart": {"SiH2N(CH3)2*": "N to 1 Mo; Si to 3 Mo; H to 1 Mo", "N(CH3)2*": "N to 2 Mo", "SiH2*": "Si to 4 Mo; H to 1 Mo"}, "along_the_path": {"before": {"eV_against_the_top_on_the_structures_mesh": -0.37, "parting_N5–Si10_Å": 1.87, "bonded": "N to 1 Mo; Si to 3 Mo; H to 1 Mo"}, "top": {"eV_against_the_top_on_the_structures_mesh": 0.0, "parting_N5–Si10_Å": 2.59, "bonded": "N to 1 Mo; Si to 4 Mo; H to 1 Mo"}, "after": {"eV_against_the_top_on_the_structures_mesh": -0.76, "parting_N5–Si10_Å": 3.59, "bonded": "N to 2 Mo; Si to 4 Mo; H to 1 Mo"}}, "at_the_top": {"bonds_to_the_slab_Å": {"N5–Mo(s)": [2.06], "Si10–Mo(s)": [2.46, 2.49, 2.8, 2.89], "H11–Mo(s)": [1.84]}, "own_bonds_Å": {"C1–N5": 1.46, "N5–C6": 1.46, "Si10–H11": 1.71, "Si10–H12": 1.5}, "bader_charge_e": -0.69, "bader_charges_e": {"C1": 0.31, "N5": -1.07, "C6": 0.31, "Si10": 0.88}, "work_function_eV": {"clean": 4.84, "with_it": 4.27}, "d_band_centre_of_the_bonded_atoms_when_clean_eV": -0.21, "largest_move_of_a_slab_atom_Å": 0.26, "wavenumbers_cm-1": "107i 67 91 119 169 196 224 258 277 294 341 407 510 570 589 907 1004 1044 1084 1087 1113 1184 1365 1383 1393 1414 1415 1432 1512 2092 2845 2863 2906 2917 2950 2969", "structure_Å": "C1 0.00 0.00 3.11; H2 -0.41 0.14 4.12; H3 0.15 0.99 2.65; H4 0.99 -0.49 3.20; N5 -0.90 -0.82 2.29; C6 -1.30 -2.00 3.05; H7 -1.61 -1.72 4.07; H8 -0.46 -2.72 3.13; H9 -2.14 -2.51 2.55; Si10 -2.94 0.72 1.89; H11 -3.76 -0.77 1.85; H12 -2.95 0.79 3.39; Mo(s) -1.09 -0.61 0.25; Mo(s) -4.78 1.99 0.05; Mo(s) -3.89 -0.63 0.03; Mo(s) -2.01 1.99 0.00"}}, "run_times": ["a search for a fragment's poses with the learned potential PET-MAD (76 atoms): 393 s on 16 vCPUs (AMD EPYC).", "a search for a step's saddles with the learned potential PET-MAD (76 atoms): 1,185 s on 16 vCPUs (AMD EPYC).", "rev-vdW-DF2 search for a saddle and its ends in our DFT code, with the learned potential PET-MAD choosing the steps, 2 runs (76 atoms): 614 to 846 s each on 16 vCPUs (AMD EPYC).", "rev-vdW-DF2 relaxation of a slab in our DFT code (64 atoms): 29 s on 16 vCPUs (AMD EPYC).", "rev-vdW-DF2 single point on a slab in our DFT code, with a search for lower electronic states, 3 runs (64 to 76 atoms): 20 to 405 s each on 16 vCPUs (AMD EPYC).", "r²SCAN+rVV10 single point on a slab in our DFT code, with a search for lower electronic states, 2 runs (64 to 76 atoms): 166 to 218 s each on 16 vCPUs (AMD EPYC).", "optB88-vdW single point on a slab in our DFT code, with a search for lower electronic states, 2 runs (64 to 76 atoms): 41 to 88 s each on 16 vCPUs (AMD EPYC).", "RPBE single point on a slab in our DFT code, with a search for lower electronic states, 2 runs (64 to 76 atoms): 45 to 70 s each on 16 vCPUs (AMD EPYC).", "searches for saddles and their ends with a learned potential, and not DFT (76 atoms): 14 s on one shared H100.", "rev-vdW-DF2 force constants of an adsorbate by finite differences in our DFT code, 2 runs (76 atoms): 709 to 771 s each on 16 vCPUs (AMD EPYC)."]}